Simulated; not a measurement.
{"formula": "AgCuCdSiS4", "space_group": "Pmn2_1", "property": "random alloy", "of": {"alloy": "(Ag1-xCux)2CdSiS4", "x": 0.5}, "method": {"name": "r²SCAN on a special quasirandom cell of 128 atoms, at 0 K and without the entropy of mixing; the gap is HSE06's without spin–orbit coupling, self-consistent on one k-point, plus what a dense mesh adds in the end members, and with degenerate band edges averaged", "program": "The DFT code, and icet 4.0 for the arrangement", "known_error": "In our tests on 80 compounds of Cu or Ag, HSE06 missed the measured gap by 0.35 eV on average, and was usually too narrow; in 15 alloys, mostly of tetrahedral semiconductors, its bowing was 0.2 eV off on average."}, "notes": ["The distances are means over each shared site's 4 nearest atoms.", "The formation energy is relative to fcc Ag, fcc Cu, hcp Cd, diamond Si and orthorhombic S₈."], "structure": {"cell": {"a": 7.669, "b": 6.702, "c": 6.413}, "sites": [[{"Ag": 0.5, "Cu": 0.5}, "4b", 0.2453, 0.1747, 0], ["Cd", "2a", 0, 0.3541, 0.4894], ["Si", "2a", 0, 0.6786, 0.9887], ["S", "2a", 0, 0.375, 0.8869], ["S", "2a", 0, 0.6958, 0.3212], ["S", "4b", 0.2244, 0.8333, 0.8725]], "relaxed_in": "r²SCAN", "starting_structure": "one between the relaxed Ag2CdSiS4 and Cu2CdSiS4, both begun in the structure of Ag2CdSiS4, which is a calculated one from the Materials Cloud three-dimensional crystals database, as copied in the data set Massive Atomic Diversity"}, "values": {"band_gap_eV": 2.23, "band_gap_with_spin_orbit_eV": 2.22, "gap_type": "direct", "valence_top_at": "Γ", "conduction_bottom_at": "Γ", "bowing_at_this_x_eV": 0.15, "end_members_gaps_in_this_structure_eV": {"Ag2CdSiS4": 2.2, "Cu2CdSiS4": 2.34}, "mixing_energy_meV_per_atom": 9.9, "interaction_parameter_eV_per_shared_site": 0.158, "formation_energy_eV_per_atom": -0.599, "density_g_per_cm3": 4.43, "volume_Å3_per_atom": 20.6, "volume_above_vegards_law_percent": -0.2, "mean_nearest_neighbour_distances_Å": {"Ag–S": 2.53, "Cu–S": 2.32}}, "ground_state": {"method": "r²SCAN", "program": "dft", "energy_above_hull_meV_per_atom": 10}, "notes_on_the_results": {"notes": ["The structure is the supercell's average, in Ag2CdSiS4's symmetry, and the atoms lie up to 0.27 Å from its sites. A learned potential took the relaxation's first steps, and DFT finished it."]}, "run_times": {"this_property": ["r²SCAN single point, 2 runs (16 atoms): 17 s (36 k-points, spin-polarised) and 30 s (120 k-points) on 4 vCPUs (AMD EPYC).", "r²SCAN relaxation (16 atoms, 36 k-points, 6 steps): 15 s on 16 vCPUs (AMD EPYC).", "r²SCAN single point with band energies (16 atoms, 36 k-points, bands at 66 k-points): 10 s on 16 vCPUs (AMD EPYC).", "r²SCAN single point with band energies (16 atoms, 36 k-points, bands at 4 k-points): 16 s on 4 vCPUs (AMD EPYC).", "The learned potential PET-MAD, first guess at the structure, which DFT may not use (16 atoms): 9 s on 4 vCPUs (Intel Xeon).", "r²SCAN single point, 5 runs (16 atoms): from 23 s (64 k-points) to 31 s (36 k-points, spin-polarised) on 4 vCPUs (Intel Xeon), summing to 2.3 min.", "r²SCAN relaxation, 3 runs (16 atoms): from 18 s (24 k-points, 2 steps) to 32 s (36 k-points, 6 steps) on 4 vCPUs (Intel Xeon), summing to 72 s.", "r²SCAN relaxation (128 atoms, 2×2×2 k-mesh, 4 steps): 4.9 min on 16 vCPUs (Intel Xeon).", "r²SCAN single point with band energies, 2 runs: 17 s (16 atoms, 36 k-points, bands at 72 k-points) and 44 s (128 atoms, 1 k-point, bands at 2 k-points) on 16 vCPUs (Intel Xeon).", "r²SCAN single point with band energies, 3 runs (16 atoms): from 9 s (36 k-points, bands at 4 k-points) to 30 s (8 k-points, bands at 2 k-points) on 4 vCPUs, summing to 53 s.", "The learned potential PET-MAD, relaxations of the shaken end members, with the choice of their supercell (128 atoms): 89 s on 4 vCPUs (AMD EPYC).", "HSE06 single point with band energies, 4 runs (16 atoms, bands at 2 k-points): from 25 s (36 k-points) to 71 s (8 k-points) on 16 vCPUs (Intel Xeon), summing to 3.1 min.", "icet and the learned potential PET-MAD, search for a special quasirandom structure, and its relaxation to start DFT from (128 atoms): 2.3 min on 4 vCPUs (AMD EPYC).", "r²SCAN+SOC single point with band energies, 2 runs (16 atoms, 8 k-points, bands at 2 k-points): 67 to 72 s each on 4 vCPUs (Intel Xeon).", "HSE06 single point with unfolded bands (128 atoms, 1 k-point, bands at 2 k-points): 40 min on 32 vCPUs (Intel Xeon).", "Together these used 25 vCPU-hours.", "Its runs, timed or not, include those on its pure end members."]}}